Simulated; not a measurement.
{"formula": "C9H10ClNO5S", "space_group": "P-1", "property": "refractive index and optical absorption", "method": {"name": "r²SCAN+rVV10 by independent particles, moved to HSE06's gap, without excitons, local fields, phonons or spin–orbit coupling", "program": "dft", "known_error": "In our tests on three crystals of molecules or rare-gas atoms the refractive index was 6 to 9% too high, partly because their relaxed cells are denser than the measured ones."}, "notes": ["Local fields, which are strong in a molecule or a molecular ion, would lower the index most along its bonds, and can halve the birefringence, though they hardly changed a carbonate's.", "The onsets rest on HSE06's gap, which is too narrow in such crystals, and leave out excitons, which lower a real edge and so take back much of that error, or reverse it. In our two tests, that gap lay 0.3 and 0.4 eV above the measured edge of absorption.", "Coordinates of k are in the reciprocal axes of the conventional cell."], "caution": "The crystal's structure or ground state is in some doubt; see the notes after the results.", "values": {"refractive_index_at_long_wavelengths": 1.77, "electronic_permittivity": 3.12, "refractive_index_at_589_nm": 1.82, "refractive_index_at_589_nm_by_polarisation": {"at 49° from b": 1.55, "at 37° from a": 1.89, "at 36° from c": 1.98}, "birefringence_at_long_wavelengths": 0.375, "birefringence_at_589_nm": 0.427, "abbe_number": 18, "onset_of_direct_absorption_at_1_per_μm_eV": 3.16, "onset_above_band_gap_eV": 0.13, "onset_of_direct_absorption_at_10_per_μm_eV": 3.74, "direct_absorption_at_589_nm_per_μm": 0, "efficiency_of_an_ideal_solar_cell_0.5_μm_thick_by_direct_absorption_percent": 2.5}, "structure": {"cell": {"a": 5.39, "b": 10.299, "c": 10.427, "alpha": 74.06, "beta": 80.21, "gamma": 83.88}, "sites": [["C", "2i", 0.0839, 0.3584, 0.399], ["C", "2i", 0.0969, 0.8734, 0.4171], ["C", "2i", 0.1004, 0.1855, 0.6107], ["C", "2i", 0.1106, 0.7073, 0.6265], ["C", "2i", 0.185, 0.4861, 0.3058], ["C", "2i", 0.1863, 0.302, 0.5184], ["C", "2i", 0.204, 0.8225, 0.5339], ["C", "2i", 0.2605, 0.8459, 0.0045], ["C", "2i", 0.3314, 0.3284, 0.9976], ["H", "2i", 0.1575, 0.9264, 0.0447], ["H", "2i", 0.183, 0.144, 0.702], ["H", "2i", 0.1593, 0.372, 0.9566], ["H", "2i", 0.1635, 0.7523, 0.0406], ["H", "2i", 0.2919, 0.2929, 0.1071], ["H", "2i", 0.2953, 0.8783, 0.8946], ["H", "2i", 0.3352, 0.3525, 0.539], ["H", "2i", 0.3567, 0.8715, 0.5527], ["H", "2i", 0.3831, 0.6334, 0.297], ["H", "2i", 0.4775, 0.4009, 0.9653], ["O", "2i", 0.0973, 0.0425, 0.2189], ["O", "2i", 0.1518, 0.5276, 0.1882], ["O", "2i", 0.3157, 0.5479, 0.3647], ["O", "2i", 0.3858, 0.0386, 0.341], ["O", "2i", 0.5, 0.7665, 0.2178], ["N", "2i", 0.2008, 0.9932, 0.319], ["S", "2i", 0.4415, 0.184, 0.9351], ["Cl", "2i", 0.253, 0.6506, 0.7698]], "relaxed_in": "r²SCAN+rVV10", "starting_structure": "a measured one from the Crystallography Open Database"}, "ground_state": {"method": "r²SCAN+rVV10", "program": "dft", "energy_above_hull_meV_per_atom": 357, "magnetic_order": "none"}, "notes_on_the_results": {"notes": ["Every transition is moved up by 1.07 eV, which makes the least direct gap 3.04 eV, as in HSE06. That is also its band gap.", "The transition across r²SCAN+rVV10's least direct gap, at the zone-boundary point k = (0.5, 0, 0.5), is weak: its Kane energy 2|p|²/m is 0.02 eV, as a mean over polarisations. The first transition at that point whose mean Kane energy is 1 eV or more lies 2.45 eV higher.", "Some polarisation reaches 1 per μm at 3.08 eV, and at 3.80 eV all of them do, a spread of 0.72 eV. The first polarisation lies at 52° from b and the last at 39° from c, 75° apart. In between, the strongest absorption falls back to 0.01 per μm, at 3.60 eV.", "Up to 10 eV, the mean ε₂, smoothed by 0.1 eV, has peaks of 1.5 at 4.7 eV, 2.7 at 5.8 eV and 1.2 at 8.1 eV.", "Sunlight (AM1.5G) offers 1.7 mA/cm² above the band gap of 3.04 eV, of which a film 500 nm thick on a mirror, with no reflection at its front, absorbs 1.0. With only the radiative loss of a perfect absorber with that gap, a film's efficiency would be 2.5%.", "The remaining notes are on the crystal's structure and ground state.", "In our tests on crystals of molecules, so narrow a gap in r²SCAN+rVV10 was typically 25 to 40% narrower than HSE06's, which may itself be too narrow."]}, "run_times": {"this_property": ["HSE06 single point with band energies (54 atoms, 24 k-points, bands at 4 k-points): 63 s on 32 vCPUs (Intel Xeon).", "r²SCAN+rVV10 single point with independent-particle optics (54 atoms, 36 k-points, 18-point k-mesh for the optics, 226 bands, k·p interpolation between the k-points): 69 s on 16 vCPUs (Intel Xeon).", "r²SCAN+rVV10 single point with independent-particle optics (54 atoms, 36 k-points, 1 k-point for the optics, 71 empty bands): 27 s on 16 vCPUs (AMD EPYC).", "Together these used 59 vCPU-minutes."]}}